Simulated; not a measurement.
{"defect": "Si in place of Al", "place": "0.5 Å into the amorphous Al₂O₃ from interface 2, amorphous InGaZnO₄ over amorphous Al₂O₃", "stack": "amorphous Al₂O₃ on amorphous InGaZnO₄", "series": ["an impurity on one Al site of amorphous Al₂O₃ (at atom Al181) in a stack of amorphous Al₂O₃ on amorphous InGaZnO₄, by its element"], "model": "The clean cell has 270 atoms and is 11.0 × 11.0 Å in the plane. It repeats 14 Å of amorphous InGaZnO₄ and 11 Å of amorphous Al₂O₃, with no vacuum. The periodic stack has 14 Å of amorphous InGaZnO₄ and 11 Å of amorphous Al₂O₃, with two abrupt interfaces and no hydrogen. Both glasses were melted and quenched together, with walls to keep their cations from mixing, on the learned potential NEP89, and then annealed on the learned potential PET-MAD, while a restraint kept the layers from polarising along the normal. This one was chosen from 8 that r²SCAN relaxed, by their energies, gaps, built-in fields and odd coordinations. r²SCAN aged it by keeping whichever of 630 local disturbances lowered it, and relaxed its atoms and its period at a fixed area. The disorder of so small a cell leaves a built-in field of about 0.4 V/nm in the amorphous InGaZnO₄, in r²SCAN. It is one model of many possible local structures.", "method": "Plane-wave PAW DFT in our DFT code, with waves that fade out about a cutoff of 510 eV and end at 561, the one k-point (¼, ¼, ¼) and 0.01 eV of Gaussian smearing. The meta-GGA r²SCAN and the screened hybrid HSE06 each relaxed all the atoms, at a fixed lattice. The learned potential PET-MAD, which knows no charge, relaxed 48 starts near this site and proposed 10 forms. Rough neutral single points, and then the relaxed states' orbitals, suggested which charges could be stable with the Fermi level between about -0.1 and 4.2 eV on HSE06's scale below. No charge past ±4 was tried, nor past ±2 in a cell that differs from the clean one only by an O atom or an added H. r²SCAN relaxed the likeliest forms, and some that were built by rule, with the charge +1 or 0. In each charge that it held, it also relaxed any new form among the lowest two that another learned potential found from those forms and 32 or more distortions. That search had two rounds, whose starts and forms are counted together, repeats included. The second had more and other distortions, and handed up to twice as many forms to r²SCAN. HSE06 relaxed the lowest of them and further starts, with the charge +1 or 0. Each charge's lowest state was then solved again, in every functional, with a free spin and a search for lower electronic states. A charge counts only if it stays at the defect. Its periodic images are removed by this study's own solution of Komsa and Pasquarello's model, with a Gaussian charge and a fitted dipole between layers of calculated permittivity, lined up at the far atoms. As a check, HSE06 relaxed each state again in a cell of twice the area, without that search. A layer's band edges are calculated apart, in the same functional on a k-mesh, and lined up by the potential at its inner atoms. They are the bulk material's, and lack a thin layer's confinement, though a monolayer's are those of the lone sheet. A crystal's have r²SCAN's shift from spin–orbit coupling, which nothing else has, and a glass's lie in the tails of its bands. No energy has vibrations or temperature.", "known_errors": "Against 10 measured levels of dangling bonds at Si and SiC under SiO₂, HSE06 was 0.58 eV off on average (28% of the gap). That failed our check, as it did no better between like cases than predicting no change. On Si its +1/0 levels were on average 0.31 eV too low (28%), and its 0/−1 levels 0.13 eV too high (12%). On SiC those of a C adatom over a second-layer C, which may not be the measured centre, were 2.01 eV too high (62%). Against 46 measured levels of main-group defects in bulk crystals, placed in the middle of such stacks' channels, HSE06 gave a value for 43, and was 0.13 eV off on average (7% of the gap). That missed our marks, but beat predicting no change between like cases. Against 24 measured levels of transition metals placed likewise, HSE06 was 0.18 eV off on average (13% of the gap). That passed our check. Against 9 measured levels in insulators, which are less surely assigned, HSE06 gave a value for 7, and was 0.54 eV off on average (8% of the insulator's calculated gap), mostly too low. That missed our marks, but beat predicting no change between like cases. Against 36 measured valence offsets at insulators, HSE06 was 0.73 eV off on average (36% of their size), mostly too low. That missed our marks, but beat predicting no change between like cases. HSE06's isotropic hyperfine couplings were a median of 22% from 9 measured ones. That missed our marks, but beat predicting no change between like cases. This stack's HSE06 barrier for holes from amorphous InGaZnO₄ into amorphous Al₂O₃, as a mean over its interfaces, is 1.21 eV (127%) under one laboratory's measurement, and has the opposite sign, so which side's band edge is the higher is probably wrong here. A 4×4 k-mesh moved r²SCAN's formation energies of seven defects by up to 0.03 eV (about 1%) in a stack on Si that is 12 Å wide, and a Si vacancy's by 0.18 eV (about 5%) in one of 11 Å. The search for forms had one round unless the method says two, and it can miss a lower one, above all in a glass. After one round, a harder search put some charge over 0.1 eV lower in r²SCAN in 18 of 70 random defects, by 0.55 eV on average (19% of those formation energies) and up to 1.3. After two, a third round did so in 8 of 50 others, by 0.47 eV on average (23% of those formation energies) and up to 1.0. A state with fewer than two unpaired electrons had our DFT code's light search for lower electronic states, and its standard one lowered none of 180 such states. In 139 defects, VASP's r²SCAN levels on the same structures differed by 0.02 eV on average (0.8% of the first layer's HSE06 gap).", "notes": ["None of the other charges that were tried gave HSE06 a deep level in that range. This cell can't show a shallow level.", "The defect may have further levels in its own layer's wider gap, since a charge whose orbital lies in the bands of amorphous InGaZnO₄ can't be kept on it here.", "In HSE06 the valence band of amorphous Al₂O₃ reaches into the gap of amorphous InGaZnO₄, to 0.15 eV, so a level or a Fermi level under that lies in that band."], "conventions": "Edges, levels and orbitals count from each functional's own valence edge of amorphous InGaZnO₄, where that layer comes nearest to the defect. A formation energy has the Fermi level there, and exchanges atoms with Si and fcc Al. A solid element has its r²SCAN structure, a dense k-mesh, and no spin unless it's Cr, Mn, Fe, Co or Ni. A hybrid's energy for a metal is a doubtful zero, as the program often warned there of an unstable state, and its search lowered Co and Ni by 0.1 to 0.3 eV an atom. Atoms keep their numbers in the clean stack. The near atoms' places count from the defect's centre, with z across the layers. Each is at its periodic image nearest that, so a bond may cross the cell's edge. An IAO charge is an atom's charge in our DFT code's intrinsic atomic orbitals.", "the_site_in_the_clean_stack_in_HSE06": {"atoms": [{"atom": "Al181", "bonds_angstrom": ["O 1.728", "O 1.745", "O 1.775", "O 1.779"], "bond_angles_degrees": [103.2, 106.9, 107.5, 108.1, 113.4, 117.9], "iao_charge": 1.31}]}, "band_edges_eV": {"HSE06": {"amorphous InGaZnO₄": {"valence": 0.0, "conduction": 2.62}, "amorphous Al₂O₃": {"valence": 0.15, "conduction": 5.59}}, "HISS": {"amorphous InGaZnO₄": {"valence": 0.0, "conduction": 3.55}, "amorphous Al₂O₃": {"valence": 0.08, "conduction": 6.59}}, "TASK": {"amorphous InGaZnO₄": {"valence": 0.0, "conduction": 2.47}, "amorphous Al₂O₃": {"valence": 0.04, "conduction": 6.16}}, "r²SCAN": {"amorphous InGaZnO₄": {"valence": 0.0, "conduction": 1.51}, "amorphous Al₂O₃": {"valence": 0.12, "conduction": 4.49}}}, "lowest held charges as the Fermi level rises through the gap of amorphous InGaZnO₄": {"HSE06": ["+1"], "HISS": ["+1"], "TASK": ["+1"], "r²SCAN": ["+1"]}, "charge_states": [{"charge": "+1", "formation_energy_eV": {"HSE06": -2.22, "HISS": -2.7, "r²SCAN": -1.22}, "in_HSE06": {"net_spin_moment_mu_B": 0, "atoms": [{"atom": "Si271", "bonds_angstrom": {"O135": 1.604, "O114": 1.627, "O208": 1.661, "O194": 1.67}, "bond_angles_degrees": [104.5, 107.1, 108.5, 109.4, 112.1, 115.3], "iao_charge": 1.76}, {"atom": "O82", "bonds_angstrom": {"Al172": 1.881, "Al153": 1.968, "Al171": 2.005, "Al176": 2.14}, "bond_angles_degrees": [86.7, 91.0, 92.4, 93.0, 95.6, 176.6], "iao_charge": -0.87, "iao_charge_in_the_clean_stack": -0.87}, {"atom": "Al149", "bonds_angstrom": {"O105": 1.733, "O204": 1.755, "O130": 1.772, "O134": 1.787}, "bond_angles_degrees": [90.7, 98.9, 108.5, 116.1, 118.2, 122.4], "iao_charge": 1.31, "iao_charge_in_the_clean_stack": 1.29}], "new_bonds_angstrom": {"O82–Al176": 2.14, "O114–Si271": 1.63, "O135–Si271": 1.6, "O194–Si271": 1.67, "O208–Si271": 1.66}, "broken_bonds_angstrom": {"O82–Al149": 2.6}, "largest_move_of_a_host_atom_angstrom": {"within 5 Å": 0.16, "beyond": 0.27}, "included_correction_for_periodic_images_eV": 0.07, "near_atoms_angstrom": {"Si271": [0.0, 0.0, 0.0], "O135": [-0.77, -0.92, 1.07], "O114": [0.96, 1.15, 0.64], "O208": [-1.11, 0.84, -0.91], "O194": [0.97, -0.98, -0.94], "O73": [-1.54, -1.8, -1.5], "Al160": [0.01, -2.48, -1.45], "Al166": [-2.43, -0.35, -1.55], "Al177": [2.73, -0.75, -1.43], "Al185": [-1.18, 2.61, -1.45], "Zn46": [0.43, 3.02, 1.19], "In28": [2.86, 0.82, 1.5], "O267": [2.48, 0.85, -2.18], "Ga5": [-0.85, -2.95, 1.52], "In32": [-3.0, -0.67, 1.54], "Al158": [1.04, 1.4, -3.07], "O89": [0.19, -3.55, -0.03], "Al176": [-5.44, -3.9, -6.68], "Al171": [3.28, -4.64, -8.49], "Al153": [-4.07, -3.16, -9.04], "O82": [5.14, -3.95, -8.78], "O134": [2.92, -4.34, -10.33], "Al172": [-5.17, 5.32, -9.06], "Al149": [4.43, -4.22, -11.26], "O105": [5.06, -2.62, -11.51], "O204": [5.46, 5.43, -10.82], "O130": [4.36, -4.49, 12.62]}}, "change of HSE06's formation energy in a cell of twice the area, eV": 0.01, "higher_forms_without_the_electronic_search": {"r²SCAN": [{"eV_higher": 0.67, "net_spin_moment_mu_B": 0, "new_bonds_angstrom": {"O82–Al176": 2.14, "O114–Si271": 1.63, "O135–Si271": 1.6, "O139–Al141": 1.93, "Al160–O236": 1.83, "O194–Si271": 1.67, "O208–Si271": 1.67}, "broken_bonds_angstrom": {"O82–Al149": 2.64, "O89–Al160": 3.16, "O139–Al142": 2.64, "Al150–O236": 3.02}}]}}], "to_add_to_HSE06's_formation_energies_eV": {"with Al from amorphous Al₂O₃ that is in equilibrium with the element O": -7.49}, "charges_tried_and_not_held": {"HSE06": {"0": "an electron lay in the stack's own empty states, wholly or in part"}, "r²SCAN": {"0": "an electron lay in the stack's own empty states, wholly or in part"}}, "agreement_of_the_functionals": {"formation_energies_of_one_sign": "1 of 1"}, "run_times": ["r²SCAN relaxation in our DFT code, 5 runs (270 atoms): 71 to 210 s each on 16 vCPUs (AMD EPYC, Intel Xeon).", "search of the defect's forms with the learned potential PET-MAD, 2 runs (270 atoms): 205 to 321 s each on 16 vCPUs (Intel Xeon).", "r²SCAN single point with a search for lower states in our DFT code, 2 runs (270 atoms): 135 to 189 s each on 16 vCPUs (AMD EPYC, Intel Xeon).", "r²SCAN rough single points on the proposed forms in our DFT code, 2 runs (270 atoms): 70 to 152 s each on 16 vCPUs (AMD EPYC, Intel Xeon).", "relaxations with a learned potential, and not DFT, 2 runs (270 atoms): 8 to 9 s each on one shared H100.", "r²SCAN relaxation in our DFT code (270 atoms): 13 s on one H100.", "HSE06 relaxation in our DFT code (270 atoms): 19 s on one H200.", "HSE06 single point with a search for lower states in our DFT code (270 atoms): 35 s on one H200.", "HSE06 relaxation in our DFT code, 3 runs (270 to 540 atoms): 29 to 38 s each on one H100.", "HSE06 single point with a search for lower states in our DFT code (270 atoms): 38 s on one H100.", "HISS single point with a search for lower states in our DFT code, 2 runs (270 atoms): 63 to 69 s each on one H100.", "TASK single point with a search for lower states in our DFT code (270 atoms): 13 s on one H100.", "TASK single point with a search for lower states in our DFT code (270 atoms): 129 s on 16 vCPUs (AMD EPYC).", "HSE06 relaxation in our DFT code (540 atoms): 555 s on 60 vCPUs (Intel Xeon)."]}